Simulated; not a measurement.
{"formula": "Ti3Ru", "space_group": "Immm", "property": "optical response and colour of a metal", "method": {"name": "r²SCAN", "program": "dft", "known_error": "In our tests on 21 metals, its reflectance near 633 nm missed the measured one by 4 percentage points in the median, but by 19 to 28 in copper, TiN and AuAl₂, and in an earlier test by 38 in VN."}, "notes": ["The spectrum is that of independent particles, without local fields or spin–orbit coupling. The free electrons' damping isn't calculated, but taken as 0.1 eV. The transitions between bands are smeared by 0.1 eV, and their lifetimes, which would smooth peaks and dips, are left out.", "A reflectance is a flat surface's at normal incidence, and the colour is that of its mirror reflection in daylight. They and ε are means over polarisations. The film is free-standing and has that mean ε, and the sunlight is AM1.5G. The sphere is far smaller than the wavelength, and a value for a range is a mean over photon energy. The dip is the lowest clear local minimum from 390 to 750 nm, and its place is only rough.", "The lowest plasmon is taken as the first energy at which ε₁ rises through zero with an ε₂ under 2, or under 5 if that zero is sharp. The strongest peak of energy loss can lie far higher. Over 8 eV ε₁ often grazes zero, so the plasmon can be many eV wide, and another zero could have counted. Its energy hasn't been tested against measurement."], "structure": {"cell": {"a": 3.1, "b": 4.484, "c": 9.02}, "sites": [["Ti", "2a", 0, 0, 0], ["Ti", "4j", 0.5, 0, 0.272], ["Ru", "2c", 0.5, 0.5, 0]], "relaxed_in": "r²SCAN", "starting_structure": "a calculated one from the Alexandria database"}, "values": {"unscreened_plasma_energy_of_free_electrons_eV": 4.08, "least_unscreened_plasma_energy_over_polarisations_eV": 3.61, "polarisation_of_plasmon_and_onset": "along a", "lowest_plasmon_eV": 9.79, "interband_onset_eV": null, "reflectance_percent": {"450 nm": 54, "550 nm": 55, "633 nm": 58, "650 nm": 58}, "permittivity_at_633_nm": {"ε1": 3.5, "ε2": 29}, "dip_in_reflectance": {"wavelength_nm": 400, "reflectance_percent": 51}, "interband_ε2": {"0.5 eV": 54, "0.75 eV": 42, "1 eV": 27, "1.25 eV": 27, "1.5 eV": 33, "2 eV": 28, "3 eV": 19, "5 eV": 11}, "colour_CIELAB": {"L*": 80, "a*": 0, "b*": 1, "C*": 1}, "sunlight_absorbed_by_an_opaque_piece_percent": 42, "daylight_through_a_10_nm_film_percent": 17, "width_of_hyperbolic_range_eV": 0.0, "absorption_of_a_small_sphere_in_water_um2_per_um3": {"400 to 700 nm": 11, "700 to 1350 nm": 4.3}, "mean_interband_ε2_from_800_to_2500_nm": 34}, "ground_state": {"method": "r²SCAN", "program": "dft", "energy_above_hull_meV_per_atom": 3, "magnetic_order": "none"}, "notes_on_the_results": {"notes": ["The free electrons' plasma energy is 4.08 eV (4.7 along a, 3.8 along b and 3.6 along c). The plasmon is given for light polarised along a, where the crystal conducts best. That polarisation's ε₁ first rises through zero at 0.91 eV, but with an ε₂ of 31 that is too damped to count as a plasmon. The lowest zero that is sharp, or has little loss, is the plasmon at 9.79 eV.", "For light polarised along a, the ε₂ of the transitions between bands is already over 1 at 0.3 eV, the lowest energy that is looked at, so no onset is given. A clear window, in which it stays under 1 just above the plasmon, is looked for only where the plasmon lies under 5 eV.", "At 633 nm, depending on the polarisation, it reflects 61% along a, 56% along b and 56% along c, a contrast of 6 points by the unrounded values.", "The absorption of a small sphere of it in water has no strong, clear peak between 0.5 and 5 eV, but rises to 39 μm² per μm³ by 5 eV. The sphere's plasmon needs ε₁ near −3.5 and a small ε₂.", "From 1.97 eV to 3.03 eV, ε₁ is negative for one polarisation and positive for another, and that is the widest of several such stretches. But to count as hyperbolic it has to be larger in size than ε₂ in both, and no such range is 0.05 eV wide. Within that stretch it comes nearest at 2.53 eV, where ε is −4.0 + 21i along a, 0.38 + 23i along b and 5.4 + 28i along c."]}, "run_times": {"this_property": ["r²SCAN single point with independent-particle optics (4 atoms, 960 k-points, 40 empty bands): 5.4 min on 4 vCPUs (AMD EPYC)."]}}